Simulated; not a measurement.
{"formula": "GaPO4", "space_group": "P2_1", "property": "effective masses", "method": {"name": "r²SCAN without spin–orbit coupling or phonons, as the bare bands' conductivity masses, averaged over each edge's carriers at 300 K", "program": "The DFT code and BoltzTraP2 26.3.1", "known_error": "We have no test on bands as narrow as its holes', whose masses depend strongly on the functional, and whose real carriers often hop as small polarons, while in our tests the electrons' masses of 12 semiconductors were 8% off HSE06's."}, "notes": ["A carrier's mass is the harmonic mean over directions.", "The distance to the next band is the least at one k-point, among the states within 0.1 eV of the edge.", "Values are capped at 50 mₑ. A heavier mass is only rough, and the interpolation's noise can make it far too light.", "Coordinates of k are in the reciprocal axes of the conventional cell.", "The remaining notes are on the crystal's structure and ground state.", "The gap in r²SCAN is typically 20 to 30% too narrow, by our tests."], "caution": "The crystal's structure or ground state is in some doubt; see the notes after the results.", "values": {"electron_mass_mₑ": 0.55, "electron_masses_by_direction_mₑ": {"at 5° from the normal to the ab plane": 0.54, "along b": 0.55, "at 5° from a": 0.56}, "electron_density_of_states_mass_mₑ": 0.55, "effective_density_of_conduction_states_at_300_K_per_cm3": 1e+19, "conduction_bottom_at": "Γ", "distance_to_the_next_conduction_band_eV": 1.6, "hole_mass_mₑ": 6.3, "hole_masses_by_direction_mₑ": {"along b": 2.2, "at 11° from [101]": "over 50", "at 9° from [10−1]": "over 50"}, "hole_density_of_states_mass_mₑ": 17, "effective_density_of_valence_states_at_300_K_per_cm3": 1.8e+21, "valence_top_at": "near k = (0.24, 0, −0.6)", "distance_to_the_next_valence_band_eV": 0.07}, "structure": {"cell": {"a": 4.901, "b": 8.32, "c": 5.043, "beta": 118.84}, "sites": [["Ga", "2a", 0.0583, 0, 0.3343], ["P", "2a", 0.2652, 0.6251, 0.316], ["O", "2a", 0.0722, 0.5022, 0.3836], ["O", "2a", 0.1271, 0.7916, 0.2869], ["O", "2a", 0.2591, 0.5747, 0.0204], ["O", "2a", 0.3951, 0.1273, 0.4309]], "relaxed_in": "r²SCAN", "starting_structure": "a calculated one from the Alexandria database"}, "ground_state": {"method": "r²SCAN", "program": "dft", "energy_above_hull_meV_per_atom": 22, "magnetic_order": "none"}, "notes_on_the_results": {"notes": ["Holes, whose edge lies at a point near k = (0.24, 0, −0.6): 2.19 mₑ along b, 82 at 11° from [101] and 220 at 9° from [10−1], with a harmonic mean of 6.34. Their density-of-states mass, with all bands and valleys, is 17.1 mₑ. At the edge's own wavevector, the next band lies 0.17 eV lower. Among the states within 0.1 eV of the edge, that vertical distance falls to about 0.07 eV.", "The remaining notes are on the crystal's structure and ground state.", "The crystal lies 22 meV per atom above another structure of this formula, a measured one (COD 1518035) in space group P3_121."]}, "run_times": {"this_property": ["r²SCAN single point with band energies, 5 runs (12 atoms, 48 k-points): from 15 s (bands at 103 k-points) to 42 s (bands at 320 k-points) on 16 vCPUs (Intel Xeon), summing to 2.1 min.", "r²SCAN single point with band energies (12 atoms, 48 k-points, bands at 1 k-point): 14 s on 4 vCPUs (Intel Xeon).", "BoltzTraP2, band interpolation and Boltzmann transport (12 atoms, 6 bands, 530 irreducible k-points): 10 s on 4 vCPUs (AMD EPYC).", "Together these used 35 vCPU-minutes."]}}